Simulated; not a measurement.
{"formula": "CaZnO2", "space_group": "Pna2_1", "property": "surface energy and band edges", "of": {"face": "(1 1 0)", "termination": "Ca, with O at 0.10 Å and CaO at 1.02 Å beneath it as cut"}, "method": {"name": "r²SCAN on a slab", "program": "dft"}, "notes": ["The cut parts a slightly buckled plane of atoms, and a face that ends in the whole plane can have very different values.", "The cut breaks 12.4 Ca–O (2.20 to 2.28 Å) and 4.1 Zn–O (2.02 Å) bonds per nm², for the two new faces together.", "The slab is bare and stoichiometric. A learned potential (PET-OMat) chose its cut and starting positions, from which r²SCAN relaxed it.", "The remaining notes are on the crystal's structure and ground state.", "The gap in r²SCAN is typically 20 to 30% too narrow, by our tests."], "caution": "Some of these results are doubtful; see the notes after them.", "structure": {"cell": {"a": 6.136, "b": 7.158, "c": 5.151}, "sites": [["Ca", "4a", 0.1047, 0.1218, 0], ["Zn", "4a", 0.0729, 0.6293, 0.019], ["O", "4a", 0.047, 0.6073, 0.4016], ["O", "4a", 0.1031, 0.1405, 0.4508]], "relaxed_in": "r²SCAN", "starting_structure": "a calculated one from the Alexandria database", "slab": {"atoms": 48, "thickness_A": 14.0, "surface_cell": {"a": 5.15, "b": 9.43, "gamma": 90.0}}}, "values": {"surface_energy_J_per_m2": null, "ionisation_energy_eV": null, "electron_affinity_eV": null}, "ground_state": {"method": "r²SCAN", "program": "dft", "energy_above_hull_meV_per_atom": 91, "magnetic_order": "none"}, "notes_on_the_results": {"notes": ["More than 3.5 Å below the face, neighbouring atoms move 1.3 Å against each other as the slab relaxes, so it may no longer be a piece of this crystal. So its figures are unreliable, and none is given as a value.", "The remaining notes are on the crystal's structure and ground state.", "Another structure of this formula, one built by analogy with a form of SrZnO₂, in space group Pnma, lies 57 meV per atom below the crystal."], "on_the_method": {"known_error": "None applies, since it gives no value."}}, "run_times": {"this_property": ["The learned potential PET-OMat, first guess at the structure, which DFT may not use (16 atoms): 11 s on 4 vCPUs (Intel Xeon).", "The learned potential PET-OMat, screening and relaxations of candidate slabs, 3 runs (at most 128 atoms): from 37 s (1 face) to 11 min (13 faces) on 16 vCPUs, summing to 13 min.", "r²SCAN relaxation in a fixed cell, 11 runs (cell with vacuum): from 14 s (32 atoms, 12 k-points, 4 steps) to 2.5 min (80 atoms, 8 k-points, 5 steps) on 16 vCPUs, summing to 9.6 min.", "r²SCAN single point, 9 runs: from 15 s (16 atoms, 48 k-points) to 65 s (32 atoms, 16 k-points, cell with vacuum) on 4 vCPUs (Intel Xeon), summing to 4.5 min.", "r²SCAN single point, 12 runs (cell with vacuum): from 16 s (48 atoms, 6 k-points) to 1.8 min (80 atoms, 12 k-points) on 16 vCPUs, summing to 8.8 min.", "r²SCAN single point with band energies, 5 runs (cell with vacuum): from 59 s (48 atoms, 12 k-points, bands at 29 k-points) to 4.3 min (80 atoms, 12 k-points, bands at 22 k-points) on 16 vCPUs, summing to 9.6 min.", "r²SCAN single point with band energies, 2 runs (16 atoms, bands at 1 k-point): 12 s (36 k-points) and 13 s (54 k-points) on 4 vCPUs (Intel Xeon).", "HSE06 single point with band energies (16 atoms, 54 k-points, bands at 1 k-point): 48 s on 16 vCPUs (Intel Xeon).", "HSE06 single point, 5 runs (6 k-points, cell with vacuum): from 52 s (32 atoms) to 1.8 min (48 atoms) on 16 vCPUs (Intel Xeon), summing to 6.2 min.", "Together these used 13 vCPU-hours.", "These runs were for 6 cuts of its faces together."]}}